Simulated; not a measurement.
{"formula": "Na2ZrSe3", "space_group": "C2/m", "property": "large polarons", "method": {"name": "r²SCAN, by Fröhlich's model and Feynman's solution of it, from the band masses, the Born charges and the vibrations at Γ", "program": "dft", "known_error": "In our tests on six simple semiconductors and halides, the electrons' coupling lay within 20% of the value that follows from measurements in five (listed by Devreese, arXiv:cond-mat/0004497) and was half of it in CuCl (whose measured phonon we took from memory), and holes, edges of d or f bands and compounds of Pb, Bi or Po weren't tested."}, "notes": ["Spin–orbit coupling is left out. Where an edge is made of the levels of Se, other than s levels, it can change that carrier's mass severalfold, and the other values change with the mass.", "Masses are in electron masses, at the polar phonons' energy from each band edge, and α is the Fröhlich coupling. The model leaves out short-range forces, which can trap a carrier whatever its α.", "Here k is in the reciprocal vectors of the cell that is given.", "The remaining notes are on the crystal's structure and ground state.", "The gap in r²SCAN is typically 20 to 30% too narrow, by our tests."], "values": {"electron_frohlich_coupling": 1.87, "electron_polaron_binding_meV": 56, "electron_polaron_mass_m_e": 1.0, "hole_frohlich_coupling": 1.84, "hole_polaron_binding_meV": 55, "hole_polaron_mass_m_e": 1.0, "mean_longitudinal_polar_phonon_meV": 29}, "structure": {"cell": {"a": 6.955, "b": 12.061, "c": 7.247, "beta": 108.88}, "sites": [["Na", "2a", 0, 0, 0], ["Na", "2d", 0, 0.5, 0.5], ["Na", "4g", 0, 0.3425, 0], ["Zr", "4h", 0, 0.1686, 0.5], ["Se", "4i", 0.2157, 0, 0.7238], ["Se", "8j", 0.244, 0.1801, 0.2747]], "relaxed_in": "r²SCAN", "starting_structure": "a measured one from the Crystallography Open Database"}, "ground_state": {"method": "r²SCAN", "program": "dft", "energy_above_hull_meV_per_atom": 0, "magnetic_order": "none"}, "notes_on_the_results": {"notes": ["ε∞ is 6.51 and ε₀ is 19.7, and 1/ε∞ − 1/ε₀, as a mean over directions, is 0.102. The longitudinal polar modes that screen most lie between 25 and 32 meV.", "Electrons, at the zone-boundary point k = (0, 1, 0): the conductivity mass is 0.70, and α uses ⟨√m⟩² = 0.72. Summed over the polar modes, α is 1.87, and with a mean phonon of 29 meV the length √(ħ/2mω) is 13.5 Å. The polaron is bound by 56.1 meV, and its mass is 1.0. Another valley at a point near k = (0.52, 0, −0.33), 0.09 eV further from the gap, is left out.", "Holes, at Γ: the conductivity mass is 0.64, and α uses ⟨√m⟩² = 0.69, over 2 bands. Summed over the polar modes, α is 1.84, and with a mean phonon of 29 meV the length √(ħ/2mω) is 13.8 Å. The polaron is bound by 54.8 meV, and its mass is 1.0. With the band's anisotropy, the coupling adds to the polaron's mass, to first order, as α = 2.38 would in a round band. The bands' mixing, which is left out, would make the polaron heavier. By direction and band, the masses run from about 0.21 to 6.2 or more, so one mass stands for them only roughly.", "Each band within 0.12 eV of an edge is calculated out to 0.4 Å⁻¹ from it, and interpolated smoothly between the calculated directions. The conductivity mass is from the carriers' mean squared speed in those bands, by Boltzmann's weights. Their kT is set to two fifths of the phonons' energy, so that a parabolic band's current would be carried at that energy.", "For the coupling and the range of masses, a band is taken as a parabola in each direction, which understates α and the polaron's mass where it flattens further out. Where it doesn't reach the phonons' energy, the parabola is fitted where it comes nearest to that, and is rough. In the coupling, a split-off band counts by its Boltzmann factor at 300 K, or is left out if it's over 0.04 eV away and flat in some direction. A polaron's mass is the conductivity mass times the factor that Feynman's whole solution gives for the ellipsoid that best fits its band."]}, "run_times": {"this_property": ["r²SCAN DFPT Γ-point phonons, permittivity and Born charges with their ground state (12 atoms, 60 k-points, further k-points of its own for the field's response): 70 s on 16 vCPUs (AMD EPYC).", "r²SCAN single point with band energies, 2 runs (12 atoms, 36 k-points, bands at 105 k-points): 12 to 14 s each on 16 vCPUs (AMD EPYC).", "r²SCAN single point with band energies, 4 runs (12 atoms, 36 k-points): from 10 s (bands at 8 k-points) to 16 s (bands at 37 k-points) on 4 vCPUs (AMD EPYC), summing to 55 s.", "r²SCAN single point with band energies, 7 runs (12 atoms, 36 k-points, bands at 15 k-points): 9 to 17 s each on 4 vCPUs (Intel Xeon), summing to 98 s.", "Together these used 36 vCPU-minutes."]}}